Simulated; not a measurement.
{"series": "Capture at the levels of Zn_Al–v_O in α-Al₂O₃", "what_changes": "the charge", "about": "These values are gathered from the members' own records, and the series may have further members that aren't given here. A pair of members is compared in the methods that have both. The methods disagree on it if two put it in opposite orders, each by more than any stated margin, and it's otherwise too close to tell if one is within that margin. Signs are counted likewise. A percentage is null where the mean size is within the margin. Agreement between methods doesn't show that they're right.", "quantities": [{"quantity": "the level above the valence band, in eV", "methods_and_checks": ["DFT, in supercells of 120 to 224 sites, with the screened hybrid HSE06, r²SCAN with 1/ε∞ of exact exchange (DD-r²SCAN), the middle-range hybrid HISS and plain r²SCAN. Each has its own band edges and its own curves, along the line between the two charges' minima. A small v is a vacancy. HSE06's levels passed their lab check, missing 55 measured ones, mostly in Si, Ge and GaN, by 0.13 eV on average (10% of the gap), while HISS's and r²SCAN's failed it. HSE06's differences within a host missed by 0.14 eV, nearly their own mean size, its only three in oxides were about 0.4 eV too shallow, and no gate oxide or silicon nitride was checked."], "members": [{"member": "(+2/+1)", "note": "It's outside the gap in r²SCAN.", "HSE06": 0.25, "DD-r²SCAN": 1.09, "HISS": 0.48, "r²SCAN": -0.03}, {"member": "(+1/0)", "HSE06": 3.81, "DD-r²SCAN": 4.88, "HISS": 4.52, "r²SCAN": 2.96}, {"member": "(0/-1)", "HSE06": 3.98, "DD-r²SCAN": 5.2, "HISS": 4.71, "r²SCAN": 3.18}], "agreement": {"margin": 0.03, "all methods": {"on_each_member's_sign": {"disagree": 0}, "on_each_pair's_order": {"agree": 3, "disagree": 0}}, "DD-r²SCAN against HSE06": {"on_each_member's_sign": {"agree": 3, "disagree": 0}, "on_each_pair's_order": {"agree": 3, "disagree": 0}, "mean_difference": 1.04, "mean_absolute_difference_as_percent_of_the_mean_size": 38.9, "mean_absolute_difference_in_changes_between_members_as_percent_of_their_mean_size": 10.2}, "HISS against HSE06": {"on_each_member's_sign": {"agree": 3, "disagree": 0}, "on_each_pair's_order": {"agree": 3, "disagree": 0}, "mean_difference": 0.557, "mean_absolute_difference_as_percent_of_the_mean_size": 20.8, "mean_absolute_difference_in_changes_between_members_as_percent_of_their_mean_size": 13.4}, "r²SCAN against HSE06": {"on_each_member's_sign": {"disagree": 0}, "on_each_pair's_order": {"agree": 3, "disagree": 0}, "mean_difference": -0.643, "mean_absolute_difference_as_percent_of_the_mean_size": 24.0, "mean_absolute_difference_in_changes_between_members_as_percent_of_their_mean_size": 15.3}}}, {"quantity": "the mean of the two charges' relaxation energies, in eV", "methods_and_checks": ["DFT, in supercells of 120 to 224 sites, with the screened hybrid HSE06, r²SCAN with 1/ε∞ of exact exchange (DD-r²SCAN), the middle-range hybrid HISS and plain r²SCAN. Each has its own band edges and its own curves, along the line between the two charges' minima. A small v is a vacancy. These missed their lab check: 20 in HSE06, mostly in GaN, were too large by 0.17 eV on average (53% of their mean), as an offset and not a factor, though changes within a host were good to 28%."], "members": [{"member": "(+2/+1)", "note": "r²SCAN's rests on an extended curve.", "HSE06": 0.83, "DD-r²SCAN": 1.31, "HISS": 0.94, "r²SCAN": 0.72}, {"member": "(+1/0)", "HSE06": 1.59, "DD-r²SCAN": 1.67, "HISS": 1.7, "r²SCAN": 1.55}, {"member": "(0/-1)", "HSE06": 1.67, "HISS": 1.78, "r²SCAN": 1.62}]}, {"quantity": "the classical barrier to capturing an electron, in eV, where the level is in the gap and the curves give one under 2.5", "methods_and_checks": ["DFT, in supercells of 120 to 224 sites, with the screened hybrid HSE06, r²SCAN with 1/ε∞ of exact exchange (DD-r²SCAN), the middle-range hybrid HISS and plain r²SCAN. Each has its own band edges and its own curves, along the line between the two charges' minima. A small v is a vacancy. These missed their lab check: half of 16 in HSE06 were 0.12 to 2.3 eV where the measured activation energy is under 0.09, so a high one doesn't show that the real capture is slow."], "members": [{"member": "(+2/+1)", "note": "HSE06's is over 2.5."}, {"member": "(+1/0)"}, {"member": "(0/-1)"}]}, {"quantity": "the classical barrier to capturing a hole, in eV, where the level is in the gap and the curves give one under 2.5", "methods_and_checks": ["DFT, in supercells of 120 to 224 sites, with the screened hybrid HSE06, r²SCAN with 1/ε∞ of exact exchange (DD-r²SCAN), the middle-range hybrid HISS and plain r²SCAN. Each has its own band edges and its own curves, along the line between the two charges' minima. A small v is a vacancy. These missed their lab check: half of 16 in HSE06 were 0.12 to 2.3 eV where the measured activation energy is under 0.09, so a high one doesn't show that the real capture is slow."], "members": [{"member": "(+2/+1)", "note": "In DD-r²SCAN the carrier moves to other atoms on the way to the valence band, and the curves follow it.", "DD-r²SCAN": 0.0, "HISS": 0.05}, {"member": "(+1/0)"}, {"member": "(0/-1)"}]}]}